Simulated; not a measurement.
{"formula": "C8H5ClN4", "space_group": "P-1", "property": "Bader charges", "method": {"name": "r²SCAN+rVV10, with Bader's analysis of the density", "program": "our DFT code", "known_error": "In our tests on over 100 crystals, our DFT code's and VASP's mean charges of an element differed by 0.01 e in the median, and by about 0.3 e at most, in perchlorates, where our DFT code's match a calculation with all the electrons."}, "notes": ["Sites are numbered by element in the order of the structure's list, and are given only where an element's atoms differ by 0.05 e or more.", "A Bader charge is not an oxidation state: in a salt it's usually smaller, and in an alloy it also counts how the atoms share the space.", "Our own script averages the atoms' charges, and gives any maximum of the density on a bond between two like atoms of a non-metal or metalloid to those atoms.", "The remaining notes are on the crystal's structure and ground state.", "In a crystal of molecules, the gap in r²SCAN+rVV10 was typically 35 to 45% narrower than by G₀W₀ in our tests."], "structure": {"cell": {"a": 3.658, "b": 9.909, "c": 11.19, "alpha": 103.35, "beta": 92.91, "gamma": 97.14}, "sites": [["C", "2i", 0.0322, 0.3094, 0.2514], ["C", "2i", 0.0396, 0.2598, 0.5614], ["C", "2i", 0.0445, 0.7639, 0.5725], ["C", "2i", 0.0997, 0.8368, 0.3735], ["C", "2i", 0.1815, 0.8124, 0.8163], ["C", "2i", 0.1972, 0.2997, 0.8018], ["C", "2i", 0.2638, 0.3795, 0.6306], ["C", "2i", 0.3259, 0.9067, 0.7508], ["H", "2i", 0.1525, 0.39, 0.208], ["H", "2i", 0.2336, 0.832, 0.9153], ["H", "2i", 0.2795, 0.9324, 0.4191], ["H", "2i", 0.3837, 0.4606, 0.5879], ["H", "2i", 0.502, 1.0037, 0.7957], ["N", "2i", 0.0239, 0.8168, 0.2524], ["N", "2i", 0.1034, 0.3346, 0.3732], ["N", "2i", 0.2604, 0.8831, 0.629], ["N", "2i", 0.3458, 0.4001, 0.7517], ["Cl", "2i", 0.3123, 0.322, 0.9576]], "relaxed_in": "r²SCAN+rVV10", "starting_structure": "a measured one from the Crystallography Open Database"}, "values": {"mean_charges_e": {"C": 0.59, "H": 0.11, "N": -1.27, "Cl": -0.2}, "charges_of_unlike_sites_e": {"C1": 0.56, "C2": -0.01, "C3": 1.16, "C4": 0.57, "C5": -0.03, "C6": 1.34, "C7": 0.57, "C8": 0.57, "H1": 0.11, "H2": 0.09, "H3": 0.13, "H4": 0.14, "H5": 0.11}, "mean_basin_volumes_Å3": {"C": 8.6, "H": 5.8, "N": 15.2, "Cl": 30.0}}, "ground_state": {"method": "r²SCAN+rVV10", "program": "our DFT code", "energy_above_hull_meV_per_atom": 319, "magnetic_order": "none"}, "notes_on_the_results": {"notes": ["The basins leave out 3% of the cell, where the density is under 0.001 electrons per bohr³.", "The remaining notes are on the crystal's structure and ground state.", "Its volume ends 6% smaller than in the measured structure from which it began. The calculation leaves out thermal and zero-point expansion."]}, "run_times": {"this_property": ["Our DFT code, r²SCAN+rVV10 single point with Bader charges (36 atoms, 108 k-points): 12 s on 16 vCPUs (AMD EPYC)."]}}